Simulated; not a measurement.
{"formula": "FeCoGa2", "space_group": "P4/mmm", "property": "altermagnetism and spin splitting", "method": {"name": "r²SCAN", "program": "dft", "known_error": "Its classing of a given order agreed with a second analysis for all 137 antiferromagnets in our tests, so it is as sure as the calculated order and structure."}, "notes": ["The remaining notes are on the crystal's structure and ground state.", "r²SCAN puts the magnetic metals Cr, Fe and Co too low in energy beside many of their compounds, so one that has been made can seem unstable, most of all where that element is among its competing phases.", "r²SCAN can give a metal moments that are too large, or that the real one lacks, and can choose the wrong order."], "caution": "The crystal's structure or ground state is in some doubt; see the notes after the results.", "structure": {"cell": {"a": 4.188, "c": 2.751}, "sites": [["Fe", "1a", 0, 0, 0], ["Co", "1c", 0.5, 0.5, 0], ["Ga", "2e", 0, 0.5, 0.5]], "relaxed_in": "r²SCAN", "starting_structure": "a calculated one from the Open Quantum Materials Database"}, "values": {"is_altermagnet": false, "largest_spin_moment_within_a_sphere_μB": 2.29}, "ground_state": {"method": "r²SCAN", "program": "dft", "energy_above_hull_meV_per_atom": 128, "magnetic_order": "antiferromagnetic"}, "notes_on_the_results": {"notes": ["In the calculated order, spins are parallel out to 2.75 Å, and opposed in all of the Fe–Fe pairs at 4.19 Å and in all at 5.01 Å. The real crystal's pattern can be another.", "It isn't an altermagnet, since a translation takes one spin's atoms to the other's, which makes the two spins' bands the same at every k-point. None of the orders that were searched is one.", "The remaining notes are on the crystal's structure and ground state.", "Another structure of this formula, one from the Materials Project in space group P4/mmm too but with its atoms arranged differently, lies 35 meV per atom below the crystal."]}}